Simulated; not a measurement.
{"formula": "YSc5In4", "space_group": "P4/mmm", "property": "magnetic ground state among collinear orders", "method": {"name": "r²SCAN", "program": "dft", "known_error": "On metals with no moment on V to Ni or in an f shell in our tests, it told rightly whether a magnet has a net moment or is an antiferromagnet in 4 of 7, gave moments to 7 of 18 that have no magnetic order, and made weak magnets' moments several times too large. Its competing phases and elements may have used any of our builds. Put on one zero, their energies agreed within 0.13 meV per atom in nine of ten, but about one magnetic run in fifty ended in another state."}, "notes": ["The moments are spins alone, and a site's is that within a sphere whose radius is about 0.4 of its atom's shortest bond.", "A label such as Sc1 counts that element's sites, in the structure's order.", "r²SCAN can give a metal moments that are too large, or that the real one lacks, and can choose the wrong order."], "caution": "Some of these results are doubtful; see the notes after them.", "structure": {"cell": {"a": 3.314, "c": 21.537}, "sites": [["Y", "1a", 0, 0, 0], ["Sc", "1d", 0.5, 0.5, 0.5], ["Sc", "2h", 0.5, 0.5, 0.1166], ["Sc", "2h", 0.5, 0.5, 0.3076], ["In", "2g", 0, 0, 0.2119], ["In", "2g", 0, 0, 0.4037]], "relaxed_in": "r²SCAN", "starting_structure": "a calculated one from the Alexandria database"}, "values": {"magnetic_order": "antiferromagnetic", "kind_of_order_is_decided_in_this_method": false, "net_moment_μB_per_formula_unit": 0.0, "site_moments_μB": {"Sc1": [0.34, -0.34], "Sc2": [0.44, -0.44], "Sc3": [0.32, -0.32]}, "list_of_orders": [{"order": "spins opposed in all of the Sc2–Sc3 pairs at 4.23 Å, all of the Sc1–Sc3 pairs at 4.27 Å and none of the Sc2–Sc2 pairs at 5.28 Å", "energy_meV_per_magnetic_atom": -6.8}, {"order": "the ground state's order (spins opposed in all of the Sc2–Sc3 pairs at 4.23 Å, all of the Sc1–Sc3 pairs at 4.27 Å and all of the Sc2–Sc2 pairs at 5.28 Å)", "energy_meV_per_magnetic_atom": -5.0}, {"order": "spins opposed in none of the Sc2–Sc3 pairs at 4.23 Å, all of the Sc1–Sc3 pairs at 4.27 Å and none of the Sc2–Sc2 pairs at 5.28 Å", "energy_meV_per_magnetic_atom": -3.8}, {"order": "parallel spins", "energy_meV_per_magnetic_atom": 0}]}, "ground_state": {"method": "r²SCAN", "program": "dft", "energy_above_hull_meV_per_atom": 107}, "notes_on_the_results": {"notes": ["By their coarse meshes of k-points, the list's energies can be several meV off.", "The magnetic order is undecided, since the lowest states are too close to rank with confidence. One of them has a net moment of 1.7 μB per formula unit, and the values are for another. Spins are parallel out to 3.31 Å, and opposed in all of the Sc2–Sc3 pairs at 4.11 Å and in all of the Sc1–Sc3 pairs at 4.14 Å. The spins form alternating (001) layers, 4.1 to 5.0 Å apart.", "This is the lowest state found from 31 collinear starts. The list's distances and energies, per Sc, are from rougher runs with fewer k-points, on the structure relaxed from parallel spins. With the two compared states relaxed and with the full k-points, this state lies 10.2 meV per Sc below parallel spins. The order that is lowest in the list ends 5.3 meV per Sc above this one. The list leaves out further states, from −3.2 up."]}}